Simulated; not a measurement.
{"formula": "CsInNbCl6", "space_group": "C2/c", "property": "orbital make-up of the electronic states", "method": {"name": "r²SCAN+rVV10, with Löwdin's projections of the states", "program": "our DFT code", "known_error": "In our tests on 61 crystals, our DFT code and VASP agreed within 0.05 eV on a centre and 1 point on a share nine times in ten, but another choice of orbitals often changes a share by 10 to 60% of itself, and typically moves a centre by 0.1 eV, or by 0.3 for an early metal's d and 0.7 for a metal's p."}, "notes": ["Our DFT code projects the states on free atoms' orbitals, made orthogonal by Löwdin's method, and our own script averages over energy, so counts and shares are approximate.", "A shell's centre is the mean energy of the middle 80% of its filled states, over all its element's atoms, and its marks are the means around their 10% and 90% points. Its count includes its share of the bonds, so a formally empty shell has one too.", "Energies are from the valence-band top, and states are counted down to −17 eV. A shell may have gaps between its marks, so its centre is a mean and needn't be a level. Weight in a distant band can pull a mark far out, and the centre too.", "The shares of the highest filled and the lowest empty state are means over any states that are degenerate with them. Those within 0.3 eV can differ, since a flatter band nearby can outweigh that state.", "The rest of the states lies in shells that aren't named, such as most elements' outer s, or in no orbital, as between the atoms. Most metals' empty p shells aren't projected on, so their neighbours' counts and shares take in part of that weight.", "The empty d shell of Cs isn't projected on, so the other atoms' shares take in part of that weight.", "These states are calculated without spin–orbit coupling, which would split Cs 5p and In 5p.", "The remaining notes are on the crystal's structure and ground state.", "Without a U, the gap in r²SCAN+rVV10 of a compound with moments on an open d shell can be several times too narrow.", "r²SCAN+rVV10 can choose the wrong magnetic order, or give one to a crystal that really has none."], "caution": "The crystal's structure or ground state is in some doubt; see the notes after the results.", "structure": {"cell": {"a": 8.4, "b": 10.642, "c": 12.867, "beta": 95.97}, "sites": [["Cs", "4a", 0, 0, 0], ["In", "4e", 0, 0.2708, 0.25], ["Nb", "4e", 0, 0.6561, 0.25], ["Cl", "8f", 0.1486, 0.4882, 0.3464], ["Cl", "8f", 0.1717, 0.3358, 0.6133], ["Cl", "8f", 0.1814, 0.1924, 0.8435]], "relaxed_in": "r²SCAN+rVV10", "starting_structure": "a calculated one from the Alexandria database"}, "values": {"filled_shells": {"Cs 5p": {"electrons_per_atom": 6.0, "centre_eV": -8.51, "lower_mark_eV": -8.6, "upper_mark_eV": -8.2}, "In 5s": {"electrons_per_atom": 1.9, "centre_eV": -3.1, "lower_mark_eV": -6.0, "upper_mark_eV": -1.4}, "In 5p": {"electrons_per_atom": 0.9, "centre_eV": null, "lower_mark_eV": null, "upper_mark_eV": -1.4}, "Nb 4d": {"electrons_per_atom": 3.5, "centre_eV": null, "lower_mark_eV": null, "upper_mark_eV": -0.1}, "Cl 3p": {"electrons_per_atom": 5.4, "centre_eV": -3.93, "lower_mark_eV": -5.5, "upper_mark_eV": -2.7}}, "shares_within_0.3_eV_of_the_valence_band_top_percent": {"Nb 4d": 66, "Cl 3p": 25, "In 5p": 4, "In 5s": 2, "the rest": 4}, "shares_within_0.3_eV_of_the_conduction_band_bottom_percent": {"Nb 4d": 71, "Cl 3p": 23, "In 5p": 2, "In 5s": 1, "the rest": 4}, "shares_of_the_highest_filled_state_percent": {"Nb 4d": 63, "Cl 3p": 28, "In 5s": 3, "In 5p": 2, "the rest": 3}, "shares_of_the_lowest_empty_state_percent": {"Nb 4d": 73, "Cl 3p": 19, "In 5p": 4, "the rest": 4}, "other_spins_edge_below_the_valence_band_top_eV": 1.27, "other_spins_edge_above_the_conduction_band_bottom_eV": 0.47, "top_and_bottom_have_opposite_spins": false}, "ground_state": {"method": "r²SCAN+rVV10", "program": "our DFT code", "energy_above_hull_meV_per_atom": 119, "magnetic_order": "ferromagnetic", "kind_of_order_is_decided_in_this_method": false}, "notes_on_the_results": {"notes": ["Part of In 5p lies far down, among the s bands, which pull its lower mark down to −16.3 eV, and can pull its centre too, which comes out at −6.32 eV, so neither is given as a value.", "Part of Nb 4d lies far down, among the s bands, which pull its lower mark down to −11.3 eV, and can pull its centre too, which comes out at −4.36 eV, so neither is given as a value.", "The highest energy at which Cs 5p holds most of the states is −8.41 eV, and the next band begins 2.30 eV above that.", "The remaining notes are on the crystal's structure and ground state.", "The crystal's relaxation moved far from the starting structure.", "The crystal's relaxation began in space group P-31c with 18 atoms in the primitive cell, and didn't keep that symmetry.", "The magnetic order is undecided, since the lowest states are too close to rank with confidence."]}, "run_times": {"this_property": ["Our DFT code, r²SCAN+rVV10 single point with density of states (18 atoms, 75 k-points, 405-point k-mesh for the density of states, spin-polarised): 3.2 min on 16 vCPUs (Intel Xeon)."]}}